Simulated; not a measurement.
{"formula": "CaHfZn17", "space_group": "R3m", "property": "relaxed structure and formation energy", "method": {"name": "r²SCAN", "program": "dft", "known_error": "On alloys and other crystals with few anions or none in our tests, it missed measured formation enthalpies by 0.05 eV per atom and volumes by 1.5% on average. Its competing phases and elements may have used any of our builds. Put on one zero, their energies agreed within 0.13 meV per atom in nine of ten, but about one magnetic run in fifty ended in another state."}, "notes": ["A learned potential took the relaxation's first steps, and DFT finished it. No distortion of lower symmetry was looked for, except any that an order of spins or orbitals brings, so the crystal may be unstable against one.", "The values with spin–orbit coupling rest on a further run, with no atom moved. All the others leave it out.", "The hull is built from a list of measured and predicted phases of these elements, in the same method. Most of those were relaxed by a learned potential and then loosely by DFT, which in a few left the potential's cell as it was.", "In our tests the cohesive energies of 22 transition metals missed by 0.4 eV per atom on average, and a compound carries its elements' errors in proportion.", "The states at the Fermi level are averaged over about 0.1 eV.", "A label such as Zn1 counts that element's sites, in the structure's order.", "The formation energy is relative to fcc Ca, hcp Hf and hcp Zn.", "Our list of phases has no other structure of this formula, so none was compared."], "structure": {"cell": {"a": 8.781, "c": 12.913}, "sites": [["Ca", "3a", 0, 0, 0.0001], ["Hf", "3a", 0, 0, 0.3326], ["Zn", "3a", 0, 0, 0.5596], ["Zn", "3a", 0, 0, 0.7597], ["Zn", "9b", 0.167, 0.833, 0.1485], ["Zn", "9b", 0.1695, 0.8305, 0.4983], ["Zn", "9b", 0.1768, 0.8232, 0.8442], ["Zn", "18c", 0.035, 0.3655, 0.3307]], "relaxed_in": "r²SCAN", "before_relaxation": {"source": "a calculated one from the Alexandria database", "space_group": "R3m", "cell": {"a": 8.914, "c": 13.11}, "sites": [["Ca", "3a", 0, 0, 0], ["Hf", "3a", 0, 0, 0.3335], ["Zn", "3a", 0, 0, 0.5589], ["Zn", "3a", 0, 0, 0.7591], ["Zn", "9b", 0.1688, 0.8312, 0.1466], ["Zn", "9b", 0.172, 0.828, 0.5], ["Zn", "9b", 0.1806, 0.8194, 0.846], ["Zn", "18c", 0.0349, 0.365, 0.3313]]}}, "values": {"formation_energy_eV_per_atom": -0.167, "energy_above_hull_meV_per_atom": 32, "cohesive_energy_eV_per_atom": 1.93, "band_gap_eV": 0.0, "states_at_fermi_level_per_eV_per_atom": 0.23, "unenhanced_sommerfeld_coefficient_mJ_per_K2_per_mol_of_atoms": 0.55, "density_g_per_cm3": 7.68, "volume_Å3_per_atom": 15.13, "magnetic_order": "none", "formation_energy_with_spin_orbit_eV_per_atom": -0.166, "band_gap_with_spin_orbit_eV": 0.0, "states_at_fermi_level_with_spin_orbit_per_eV_per_atom": 0.23, "dimensions_of_bonding": 3, "is_polar": true, "nearest_neighbours_Å": {"Zn–Zn": 2.49, "Hf–Zn": 2.93, "Ca–Zn": 3.1}, "neighbours": {"Ca": "19 Zn at 3.10 to 3.36 Å", "Hf": "19 Zn at 2.93 to 3.48 Å", "Zn1": "13 Zn at 2.58 to 2.96 Å and 1 Hf at 2.93 Å", "Zn2": "13 Zn at 2.58 to 2.91 Å and 1 Ca at 3.10 Å", "Zn3": "9 Zn at 2.49 to 2.72 Å, 2 Hf at 3.18 and 3.48 Å and 1 Ca at 3.18 Å", "Zn4": "10 Zn at 2.53 to 2.70 Å, 1 Ca at 3.31 Å and 1 Hf at 3.35 Å [icosahedron]", "Zn5": "9 Zn at 2.49 to 2.90 Å, 1 Hf at 3.11 Å and 2 Ca at 3.30 and 3.36 Å [distorted icosahedron]", "Zn6": "10 Zn at 2.53 to 2.96 Å, 1 Hf at 3.07 Å and 1 Ca at 3.10 Å"}, "lowest_mixture_of_other_formulas": [{"formula": "Ca4Zn51", "space_group": "R-3", "share_of_atoms": 0.724, "formation_energy_eV_per_atom": -0.196, "structure_is_from": "the Materials Project"}, {"formula": "Hf6Zn23", "space_group": "Fm-3m", "share_of_atoms": 0.228, "formation_energy_eV_per_atom": -0.219, "structure_is_from": "Alexandria"}, {"formula": "Hf5Zn39", "space_group": "C2/m", "share_of_atoms": 0.049, "formation_energy_eV_per_atom": -0.155, "structure_is_by_analogy": true}], "energy_above_that_mixture_meV_per_atom": 32}, "notes_on_the_results": {"notes": ["No lower state came from starting with parallel spins."]}, "run_times": {"relaxation_and_ground_state": ["The learned potential PET-MAD, first guess at the structure, which DFT may not use (19 atoms): 10 s on 4 vCPUs (AMD EPYC).", "r²SCAN single point, 2 runs (19 atoms): 12 s (32 k-points, spin-polarised) and 12 s (112 k-points, light settings) on 4 vCPUs (AMD EPYC).", "r²SCAN single point, 3 runs (19 atoms): from 10 s (112 k-points, spin-polarised, light settings) to 22 s (400 k-points) on 16 vCPUs, summing to 49 s.", "r²SCAN relaxation (19 atoms, 175 k-points, 5 steps): 14 s on 16 vCPUs (AMD EPYC).", "r²SCAN single point with band energies (19 atoms, 175 k-points, bands at 98 k-points): 27 s on 16 vCPUs (Intel Xeon).", "r²SCAN single point with density of states (19 atoms, 80 k-points, 640-point k-mesh for the density of states): 28 s on 16 vCPUs (Intel Xeon).", "r²SCAN+SOC single point with density of states (19 atoms, 80 k-points, 640-point k-mesh for the density of states): 1.8 min on 16 vCPUs (Intel Xeon).", "Together these used 63 vCPU-minutes."]}}